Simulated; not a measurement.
{"formula": "Ag5In3", "space_group": "C2/c", "property": "Bader charges", "method": {"name": "r²SCAN, with Bader's analysis of the density", "program": "our DFT code", "known_error": "In our tests on over 100 crystals, our DFT code's and VASP's mean charges of an element differed by 0.01 e in the median, and by about 0.3 e at most, in perchlorates, where our DFT code's match a calculation with all the electrons."}, "notes": ["Sites are numbered by element in the order of the structure's list, and are given only where an element's atoms differ by 0.05 e or more.", "A Bader charge is not an oxidation state: in a salt it's usually smaller, and in an alloy it also counts how the atoms share the space.", "Our own script averages the atoms' charges, and gives any maximum of the density on a bond between two like atoms of a non-metal or metalloid to those atoms.", "Electrons between the atoms, as in an electride, count as an atom's unless the density has a maximum there."], "values": {"mean_charges_e": {"Ag": -0.17, "In": 0.28}, "charges_of_unlike_sites_e": {"Ag1": -0.13, "Ag2": -0.19, "Ag3": -0.16, "In1": 0.23, "In2": 0.3}, "mean_basin_volumes_Å3": {"Ag": 19.0, "In": 19.9}}, "structure": {"cell": {"a": 11.271, "b": 10.531, "c": 5.74, "beta": 115.01}, "sites": [["Ag", "4e", 0, 0.0374, 0.25], ["Ag", "8f", 0.124, 0.2883, 0.4988], ["Ag", "8f", 0.2494, 0.046, 0.7444], ["In", "4e", 0, 0.5394, 0.25], ["In", "8f", 0.1293, 0.197, 0.0222]], "relaxed_in": "r²SCAN", "starting_structure": "a calculated one from the Alexandria database"}, "ground_state": {"method": "r²SCAN", "program": "our DFT code", "energy_above_hull_meV_per_atom": 22, "magnetic_order": "none"}, "notes_on_the_results": {"notes": ["The remaining notes are on the crystal's structure and ground state.", "The crystal's relaxation began in space group P-1 with 16 atoms in the primitive cell, and ended within 0.03 Å of the higher symmetry of space group C2/c."]}, "run_times": {"this_property": ["Our DFT code, r²SCAN single point with Bader charges (16 atoms, 324 k-points): 80 s on 16 vCPUs (Intel Xeon)."]}}